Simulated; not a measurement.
{"layers_of": "Si", "formula": "Si", "series": "Only the coverage changes.", "face": "tetragonal WSi₂(112)", "about": "Part of a network of reactions for the thermal atomic layer deposition of WSi2 on itself. The slab was cut from the crystal at rev-vdW-DF2's lattice (a = 3.226, c = 7.858 Å), and is 8.4 Å thick, with its lowest 57% of atoms held and Si outermost. In rev-vdW-DF2 it had the lowest surface energy of 19 endings of 9 low-index faces that aren't polar, each in its smallest cell, at chemical potentials midway between those of the film's equilibria with its two neighbouring solids. In rev-vdW-DF2's tests of this slab with Cl, CO and an adatom, a finer k-mesh than the energies' moved an energy of adsorption by up to 0.005 eV (0.3%), a wider cell (where the site was the same) by 0.04 eV (2.4%), and more held layers by 0.09 eV (5.5%), where the percentages are of those energies' mean size. Its outer atoms shift off their symmetric places, in patterns that lie within 0.02 eV a cell of one another. The film is taken to be this form of the crystal, though it may grow in another, or be amorphous.", "method": "Plane-wave PAW DFT in our DFT code. rev-vdW-DF2 made the structures and vibrations, from starts that learned potentials proposed, and r²SCAN+rVV10, optB88-vdW and RPBE are single points on those structures. optB88-vdW is close kin to rev-vdW-DF2, so their agreement shows little. RPBE has no dispersion, so it binds large fragments too weakly, to the slab and to each other. A star marks what is adsorbed. Energies are electronic, with no zero-point energy unless they say so. PET-MAD ran with D3 dispersion. The slab is W24Si60, with its lowest 48 atoms held, in a cell of 1.24 nm² by 25 Å, with a dipole correction. Its k-mesh is 2×2 shifted for structures and 3×3 for energies, which are extrapolated from a Gaussian smearing of 0.2 eV. Each energy had a search for lower electronic states. rev-vdW-DF2's also tested for a magnet, and the other methods have spin only where it found one. Each layer is the lowest that was found with every copy whole and touching the slab, and with no atom of the slab over about 1.8 Å from its site. It has to repeat with the cell, so an order that doesn't fit is missed. Copies may not come within bonding distance, of about 1.25 single bonds, except by metal, Si or B atoms, or as bare P. Nothing here tests a layer against breaking up, or against a compound of the film.", "known_errors": ["Against 9 binding energies of H, O and small molecules on Ru, Rh and Ir, derived from measurements, the mean absolute error was 0.33 eV (29% of the mean size) in rev-vdW-DF2, 0.49 (43%) in r²SCAN+rVV10, 0.33 (29%) in optB88-vdW and 0.29 (25%) in RPBE. In rev-vdW-DF2, all of them were too strong. RPBE's error is mostly that of NH₃ and two alkanes, which it binds too weakly or not at all. In rev-vdW-DF2, 7 differences between them of over 0.2 eV (0.61 on average) were 25% off, and 100% had the right sign. So rev-vdW-DF2 missed our pass mark (0.2 eV and 25%, with differences under 50% off and 85% right in sign). Trends between faces are barely tested. No measured case had a halogen, a precursor or a large ligand, or was on Mo or a compound.", "Against the 7 densest layers seen in vacuum on Ru and Rh, the mean absolute error was 0.10 of a layer (17% of the mean size) in rev-vdW-DF2, 0.14 (23%) in r²SCAN+rVV10, 0.10 (17%) in optB88-vdW and 0.08 (14%) in RPBE. Ours end where one more molecule binds by under 30 kT, partly at assumed temperatures, and Cl's and Br's were 56% and 31% too dense in rev-vdW-DF2, though slow sticking may limit the measured ones. Against 2 measured falls of binding with coverage on Ru, the mean absolute error was 0.18 eV (41% of the mean size) in rev-vdW-DF2, 0.15 (34%) in r²SCAN+rVV10, 0.18 (40%) in optB88-vdW and 0.07 (16%) in RPBE. So rev-vdW-DF2 met our pass mark (20% in the layers, and 0.2 eV and 50% in the falls). No measured case was of a large ligand, or on Mo or a compound.", "For 42 random fragments and faces, a search twice as long from another seed differed by 0.010 eV a copy on average over 216 counts (4% of their mean change with coverage), and 0.24 at worst, where no atom of the slab had moved by over 0.8 Å. Where one had, it was 0.037 eV a copy on average over 69 counts (11% of their mean change with coverage), and 0.23 at worst.", "In 54 random cases with no spin in the narrower cells, VASP's r²SCAN+rVV10 gave the changes in a copy's mean energy with coverage within 0.011 eV of this program's on average (2.4% of their mean size), and 0.05 eV at worst."], "search": "At each count the learned potential PET-MAD began 64 to 112 relaxations, of ordered and random arrangements and of changes to the lowest. Another learned potential also ranked the lowest, with short anneals. DFT relaxed up to 4 of each count, and a lower one may exist.", "reaction": "SiH4(g) → Si* + 2 H2(g)", "how_to_read": "A further copy's energy is the mean for those added since the row before. Structures have z from the clean slab's highest atom. Only the last listed copy vibrates, with everything else still, and it needn't be a typical one.", "clean_face_in_rev-vdW-DF2": {"sides_Å": [[12.88, 0.0], [-3.26, 9.66]], "repeats_of_its_smallest_cell": 6, "work_function_eV": 4.63, "highest_atoms_Å": "Si 4.67 4.68 -1.62; Si 7.90 1.46 -1.62; Si 11.11 4.68 -1.62; Si 1.46 1.46 -1.62; Si 1.44 7.89 -1.62; Si 7.88 7.90 -1.62; W 7.12 3.92 -1.21; W 10.36 0.70 -1.21; W 0.68 3.92 -1.21; W 3.92 0.70 -1.21; W 3.89 7.14 -1.21; W 10.33 7.14 -1.21; Si 6.29 6.27 -0.50; Si 9.53 3.05 -0.50; Si -0.15 6.27 -0.50; Si 3.09 3.05 -0.50; Si 3.06 9.49 -0.50; Si 9.50 9.49 -0.50; Si 5.70 2.22 0.00; Si 5.67 8.66 0.00; Si 12.14 2.22 0.00; Si -0.76 8.66 0.00; Si 2.47 5.44 0.00; Si 8.91 5.44 0.00"}, "layers": [{"copies": 1, "per_nm²": 0.8, "each_further_copy_eV": {"rev-vdW-DF2": -0.16, "r²SCAN+rVV10": -0.06, "optB88-vdW": 0.01, "RPBE": 0.05, "range": "0.21 eV, of values near zero (0.17 eV without RPBE)", "signs": "differ, but only by RPBE's"}, "in_rev-vdW-DF2": {"copies_by_their_bonds": {"Si to 4 Si and 1 W": 1}, "bonds_to_the_slab_Å": {"Si–Si": "2.51 to 2.63", "Si–W": "2.93"}, "mean_bader_charge_e": 0.02, "work_function_eV": 4.66, "largest_move_of_a_slab_atom_Å": 0.51, "the_last_copy's_wavenumbers_cm-1": "133 218 240", "structure_Å": "Si -2.06 5.00 0.71"}}, {"copies": 3, "per_nm²": 2.4, "each_further_copy_eV": {"rev-vdW-DF2": -0.16, "r²SCAN+rVV10": -0.08, "optB88-vdW": -0.03, "RPBE": 0.06, "range": "0.22 eV, of values near zero (0.13 eV without RPBE)", "signs": "differ, but only by RPBE's"}, "mean_of_all_copies_eV": {"rev-vdW-DF2": -0.16, "r²SCAN+rVV10": -0.07, "optB88-vdW": -0.02, "RPBE": 0.06}, "in_rev-vdW-DF2": {"copies_by_their_bonds": {"Si to 2 Si and 1 W": 2, "Si to 4 Si and 1 W": 1}, "bonds_to_the_slab_Å": {"Si–Si": "2.33 to 2.62", "Si–W": "2.78 to 2.89"}, "to_the_nearest_other_copy_Å": "2.37 to 2.81", "contacts_of_bonding_length_between_copies": {"Si–Si": 2}, "mean_bader_charge_e": 0.04, "work_function_eV": 4.69, "largest_move_of_a_slab_atom_Å": 0.57, "the_last_copy_is_bonded": "Si to 2 Si and 1 W", "the_last_copy's_wavenumbers_cm-1": "181 245 313", "structure_Å": "Si 10.73 6.08 1.36; Si 7.58 8.23 0.63; Si -2.60 8.41 1.40"}}, {"copies": 6, "per_nm²": 4.8, "each_further_copy_eV": {"rev-vdW-DF2": -0.23, "r²SCAN+rVV10": -0.2, "optB88-vdW": -0.11, "RPBE": 0.0, "range": "0.23 eV, 170% of their mean size (0.12 eV without RPBE)", "signs": "too near zero to tell"}, "mean_of_all_copies_eV": {"rev-vdW-DF2": -0.19, "r²SCAN+rVV10": -0.13, "optB88-vdW": -0.06, "RPBE": 0.03}, "in_rev-vdW-DF2": {"copies_by_their_bonds": {"Si to 2 Si and 1 W": 2, "Si to 4 Si and 2 W": 2, "Si to 1 Si and 1 W": 2}, "bonds_to_the_slab_Å": {"Si–Si": "2.30 to 2.72", "Si–W": "2.78 to 3.10"}, "to_the_nearest_other_copy_Å": "2.37 to 2.38", "contacts_of_bonding_length_between_copies": {"Si–Si": 6}, "mean_bader_charge_e": 0.02, "work_function_eV": 4.54, "largest_move_of_a_slab_atom_Å": 0.71, "the_last_copy_is_bonded": "Si to 1 Si and 1 W", "the_last_copy's_wavenumbers_cm-1": "198 288 340", "structure_Å": "Si 2.02 3.92 1.48; Si 8.46 3.92 1.48; Si 11.00 4.88 0.44; Si 4.56 4.88 0.44; Si 6.12 3.58 1.67; Si -0.32 3.58 1.67"}}, {"copies": 9, "per_nm²": 7.2, "mean_of_all_copies_eV": {"rev-vdW-DF2": -0.13, "r²SCAN+rVV10": -0.04, "optB88-vdW": 0.02, "RPBE": 0.11}, "in_rev-vdW-DF2": {"copies_by_their_bonds": {"Si to 2 Si and 1 W": 3, "Si to 5 Si and 1 W": 2, "Si to 3 Si and 1 W": 1, "Si to 5 Si": 1, "Si to 4 Si and 1 W": 1, "Si to 4 Si and 2 W": 1}, "bonds_to_the_slab_Å": {"Si–Si": "2.33 to 2.91", "Si–W": "2.53 to 3.13"}, "to_the_nearest_other_copy_Å": "2.43 to 3.59", "contacts_of_bonding_length_between_copies": {"Si–Si": 4}, "mean_bader_charge_e": 0.01, "work_function_eV": 4.67, "largest_move_of_a_slab_atom_Å": 1.34, "the_last_copy_is_bonded": "Si to 2 Si and 1 W", "the_last_copy's_wavenumbers_cm-1": "186 259 309", "structure_Å": "Si 4.04 5.85 0.98; Si 8.16 7.42 0.72; Si 4.01 8.24 1.46; Si 5.89 4.24 1.47; Si 1.27 7.80 0.75; Si 10.50 5.09 0.60; Si 1.76 1.21 0.79; Si 7.95 1.61 0.63; Si -0.32 4.06 1.48"}}, {"copies": 12, "per_nm²": 9.6, "mean_of_all_copies_eV": {"rev-vdW-DF2": -0.02, "r²SCAN+rVV10": 0.09, "optB88-vdW": 0.11, "RPBE": 0.2}, "in_rev-vdW-DF2": {"copies_by_their_bonds": {"Si to 1 Si": 4, "Si to 2 Si and 1 W": 3, "Si to 2 Si": 2, "Si to 3 Si and 1 W": 2, "Si to 1 Si and 1 W": 1}, "bonds_to_the_slab_Å": {"Si–Si": "2.33 to 2.93", "Si–W": "2.56 to 2.71"}, "to_the_nearest_other_copy_Å": "2.36 to 2.73", "contacts_of_bonding_length_between_copies": {"Si–Si": 17}, "mean_bader_charge_e": 0.05, "work_function_eV": 4.85, "largest_move_of_a_slab_atom_Å": 0.84, "the_last_copy_is_bonded": "Si to 3 Si and 1 W", "the_last_copy's_wavenumbers_cm-1": "160 265 293", "structure_Å": "Si 6.16 4.56 1.29; Si 0.69 3.26 1.34; Si 4.71 6.90 1.37; Si -0.90 9.18 2.51; Si 8.16 5.37 2.59; Si 0.60 0.86 1.61; Si 7.18 7.33 1.72; Si 7.95 9.62 1.35; Si 9.95 7.77 1.28; Si 1.99 5.06 2.55; Si 3.85 3.83 1.69; Si 3.66 1.43 1.29"}}, {"copies": 15, "per_nm²": 12.1, "mean_of_all_copies_eV": {"rev-vdW-DF2": -0.07, "r²SCAN+rVV10": 0.03, "optB88-vdW": 0.06, "RPBE": 0.14}, "in_rev-vdW-DF2": {"copies_by_their_bonds": {"Si to 1 Si": 9, "Si to 3 Si and 1 W": 6}, "bonds_to_the_slab_Å": {"Si–Si": "2.42 to 2.91", "Si–W": "2.58 to 2.60"}, "to_the_nearest_other_copy_Å": "2.37 to 2.62", "contacts_of_bonding_length_between_copies": {"Si–Si": 30}, "mean_bader_charge_e": 0.04, "work_function_eV": 5.06, "largest_move_of_a_slab_atom_Å": 0.54, "the_last_copy_is_bonded": "Si to 1 Si", "the_last_copy's_wavenumbers_cm-1": "200 239 355", "structure_Å": "Si 1.86 -1.28 2.57; Si 5.06 1.94 2.58; Si 8.27 5.16 2.57; Si 3.15 1.39 1.20; Si 6.35 4.61 1.20; Si -3.32 7.83 1.20; Si 2.35 5.36 2.55; Si 5.56 8.58 2.55; Si -0.85 2.14 2.55; Si 10.89 0.13 1.32; Si 1.22 3.35 1.32; Si 4.42 6.57 1.32; Si 0.83 0.68 1.73; Si 4.03 3.90 1.73; Si 7.24 7.12 1.73"}}, {"copies": 18, "per_nm²": 14.5, "mean_of_all_copies_eV": {"rev-vdW-DF2": -0.06, "r²SCAN+rVV10": 0.04, "optB88-vdW": 0.06, "RPBE": 0.18}, "in_rev-vdW-DF2": {"copies_by_their_bonds": {"Si to 1 Si": 7, "Si to 2 Si and 1 W": 6, "Si to 2 Si": 2, "Si to 1 Si and 1 W": 1, "Si to 3 Si and 1 W": 1, "Si to 3 Si": 1}, "bonds_to_the_slab_Å": {"Si–Si": "2.37 to 2.83", "Si–W": "2.68 to 2.93"}, "to_the_nearest_other_copy_Å": "2.31 to 2.51", "contacts_of_bonding_length_between_copies": {"Si–Si": 27}, "mean_bader_charge_e": 0.02, "work_function_eV": 4.77, "largest_move_of_a_slab_atom_Å": 1.33, "the_last_copy_is_bonded": "Si to 1 Si", "the_last_copy's_wavenumbers_cm-1": "144 307 328", "structure_Å": "Si 1.59 4.72 2.44; Si 3.80 3.85 1.79; Si -0.47 4.12 1.27; Si 4.78 6.01 1.33; Si 2.68 1.24 1.21; Si 11.70 2.22 2.59; Si 3.44 7.93 1.67; Si -2.03 6.10 1.45; Si -0.86 8.05 2.50; Si 0.47 0.53 1.92; Si 5.69 2.51 2.56; Si 4.93 0.45 1.59; Si 5.54 8.96 2.50; Si 8.65 5.40 2.52; Si 9.67 1.47 1.41; Si 7.78 3.29 1.40; Si 7.21 7.25 1.65; Si 1.33 7.02 2.36"}}, {"copies": 21, "per_nm²": 16.9, "mean_of_all_copies_eV": {"rev-vdW-DF2": -0.01, "r²SCAN+rVV10": 0.08, "optB88-vdW": 0.13, "RPBE": 0.24}, "in_rev-vdW-DF2": {"copies_by_their_bonds": {"Si to 1 Si": 10, "Si to 2 Si and 1 W": 6, "Si to 1 Si and 1 W": 2, "Si to 3 Si and 1 W": 1, "Si to 4 Si and 1 W": 1, "no bond to the slab": 1}, "bonds_to_the_slab_Å": {"Si–Si": "2.33 to 2.90", "Si–W": "2.59 to 2.96"}, "to_the_nearest_other_copy_Å": "2.32 to 2.44", "contacts_of_bonding_length_between_copies": {"Si–Si": 33}, "mean_bader_charge_e": 0.0, "work_function_eV": 4.44, "largest_move_of_a_slab_atom_Å": 1.3, "the_last_copy_is_bonded": "Si to 1 Si", "the_last_copy's_wavenumbers_cm-1": "183 267 292", "structure_Å": "Si -1.83 9.55 2.69; Si 1.97 3.58 1.27; Si 7.54 9.04 1.15; Si 9.72 7.98 1.38; Si 10.06 1.73 1.58; Si 2.66 1.29 1.15; Si -0.26 4.32 1.64; Si 5.84 8.05 2.65; Si 3.12 5.15 2.61; Si 0.33 8.44 2.51; Si 4.98 10.21 2.52; Si 8.90 5.20 2.44; Si 1.62 10.19 1.48; Si -2.25 5.04 0.56; Si 7.90 3.28 1.29; Si 5.22 4.06 2.84; Si 6.36 1.95 2.65; Si 4.54 6.60 1.32; Si 1.04 6.24 2.39; Si 6.70 5.89 2.80; Si 12.15 2.14 2.60"}}, {"copies": 24, "per_nm²": 19.3, "mean_of_all_copies_eV": {"rev-vdW-DF2": 0.12, "r²SCAN+rVV10": 0.23, "optB88-vdW": 0.29, "RPBE": 0.36}, "in_rev-vdW-DF2": {"copies_by_their_bonds": {"Si to 2 Si and 1 W": 12, "Si to 1 Si": 6, "Si to 2 Si": 6}, "bonds_to_the_slab_Å": {"Si–Si": "2.38 to 2.87", "Si–W": "2.74 to 2.97"}, "to_the_nearest_other_copy_Å": "2.32 to 2.39", "contacts_of_bonding_length_between_copies": {"Si–Si": 48}, "mean_bader_charge_e": 0.0, "work_function_eV": 4.4, "largest_move_of_a_slab_atom_Å": 0.54, "the_last_copy_is_bonded": "Si to 2 Si", "the_last_copy's_wavenumbers_cm-1": "181 280 316", "structure_Å": "Si -1.47 9.14 2.73; Si 1.55 2.58 1.14; Si 7.98 9.03 1.15; Si 9.80 7.55 1.76; Si 9.82 1.11 1.75; Si 3.38 1.11 1.76; Si 0.16 4.32 1.77; Si 6.46 7.38 2.02; Si 3.25 4.16 2.01; Si 9.68 4.16 2.01; Si 0.02 7.38 2.02; Si 4.97 9.14 2.73; Si 8.21 5.92 2.74; Si 1.54 9.03 1.15; Si -1.67 5.80 1.14; Si 7.99 2.58 1.13; Si 4.99 2.70 2.74; Si 6.48 0.94 2.04; Si 4.77 5.80 1.15; Si 1.77 5.92 2.73; Si 6.59 4.33 1.77; Si 3.36 7.54 1.76; Si 11.43 2.71 2.74; Si 0.04 0.95 2.04"}}], "denser_layers": "With 25 copies PET-MAD's relaxations left no such layer: a copy rose out of contact with the slab (28 starts); one of the slab's atoms left its site (4 starts). DFT didn't try that count. So the last row is where the search ended, and a real layer may saturate before or after it.", "unevenness": "In rev-vdW-DF2 these counts lie above patches of a thinner and a denser layer: 12 (0.92 eV a cell). Either the copies gather into islands, or the denser layer rebuilds the face, or the cell or the search missed a lower arrangement.", "lower_structures": ["In rev-vdW-DF2, with 24 in the cell, a start in which a copy rose out of contact with the slab ended 1.82 eV a cell lower, so that layer is at best metastable."], "whether_the_methods_agree_on_further_copies": {"margin_eV": 0.05, "on_each_member's_sign": {"agree": 0, "disagree": 2, "too_close_to_tell": 1}, "on_each_pair's_order": {"agree": 2, "disagree": 0, "too_close_to_tell": 1}}, "doubts": ["Some of these results are doubtful; see the notes after them."], "notes_on_the_results": {"doubts": ["With 9, 12, 18, 21 in the cell, atoms of the slab move by up to 1.3 Å, which the listed structures don't show. So those energies include a lifting of atoms or a rebuilding of the face, which wasn't searched for itself. They can lie several eV a cell above the lowest, so no further copy's energy is listed between such a row and the next."]}, "run_times": ["a search for a fragment's layers with the learned potential PET-MAD (113 atoms): 3,032 s on 16 vCPUs (AMD EPYC).", "anneals by molecular dynamics, and relaxations with a learned potential, and not DFT, 9 runs (85 to 108 atoms): 96 to 127 s each on one shared H100.", "relaxations with a learned potential, and not DFT, 9 runs (85 to 108 atoms): 1 to 2 s each on one shared H100.", "rev-vdW-DF2 relaxation of a slab in our DFT code, 36 runs (84 to 108 atoms): 26 to 227 s each on 16 vCPUs (AMD EPYC).", "rev-vdW-DF2 single point on a slab in our DFT code, with a search for lower electronic states, 11 runs (84 to 108 atoms): 16 to 296 s each on 16 vCPUs (AMD EPYC).", "r²SCAN+rVV10 single point on a slab in our DFT code, with a search for lower electronic states, 10 runs (84 to 108 atoms): 82 to 172 s each on 16 vCPUs (AMD EPYC).", "optB88-vdW single point on a slab in our DFT code, with a search for lower electronic states, 10 runs (84 to 108 atoms): 29 to 66 s each on 16 vCPUs (AMD EPYC).", "RPBE single point on a slab in our DFT code, with a search for lower electronic states, 10 runs (84 to 108 atoms): 19 to 40 s each on 16 vCPUs (AMD EPYC).", "rev-vdW-DF2 force constants of an adsorbate by finite differences in our DFT code, 9 runs (85 to 108 atoms): 64 to 101 s each on 16 vCPUs (AMD EPYC, Intel Xeon)."]}